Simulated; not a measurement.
{"formula": "PtGa5", "space_group": "P2_1/m", "property": "electric field gradients and quadrupole couplings", "method": {"name": "r²SCAN", "program": "dft", "known_error": "In our tests on 74 crystals, 83 quadrupole couplings of various elements lay typically 10% from the measured ones, and within 25% four times in five, though small ones can be far off."}, "notes": ["Spin–orbit coupling is left out, which can move the gradients at and beside Pt. In our tests it moved some heavy elements' by next to nothing, and Bi's in Bi₂Se₃ by over half."], "caution": "Some of these results are doubtful; see the notes after them.", "values": {"sites": null}, "structure": {"cell": {"a": 6.386, "b": 15.853, "c": 8.812, "beta": 110.08}, "sites": [["Pt", "4f", 0.1843, 0.0947, 0.1735], ["Pt", "4f", 0.191, 0.0948, 0.6719], ["Ga", "2e", 0.1808, 0.25, 0.2793], ["Ga", "2e", 0.1841, 0.25, 0.5639], ["Ga", "4f", 0.0551, 0.5587, 0.1384], ["Ga", "4f", 0.0557, 0.5593, 0.6379], ["Ga", "4f", 0.1897, 0.6658, 0.4223], ["Ga", "4f", 0.1997, 0.6661, 0.9238], ["Ga", "4f", 0.2837, 0.1706, 0.9472], ["Ga", "4f", 0.4039, 0.0692, 0.4757], ["Ga", "4f", 0.4232, 0.6679, 0.2351], ["Ga", "4f", 0.4288, 0.6678, 0.7261], ["Ga", "4f", 0.4999, 0.0007, 0.1429]], "relaxed_in": "r²SCAN", "starting_structure": "a calculated one from the Materials Project"}, "ground_state": {"method": "r²SCAN", "program": "dft", "energy_above_hull_meV_per_atom": 0, "magnetic_order": "none"}, "notes_on_the_results": {"notes": ["The gradients are for atoms at rest. Vzz is the tensor's principal value of largest size, in 10²¹ V/m², and η its asymmetry. A site's number counts its element's sites in the structure's order. None is given as a value, since a gradient at Pt didn't settle.", "The gradient at Pt1 didn't settle, since its Vzz of about +1.26 changes by 0.50 on a coarser mesh of k-points.", "At Pt2, Vzz = −2.43 at 14° to its shortest bond (to Ga) and η = 0.67. A coarser mesh of k-points changes it by 15%.", "By Löwdin's projections, Pt2's d orbitals hold 8.92 electrons, and dxy + dx²−y² − (dxz + dyz)/2 − dz² is +0.02, with z along the axis of Vzz. These counts move charge from anions to cations, so they compare only between sites with like neighbours, and to about 0.03 electron. A positive imbalance makes Vzz more positive, but uneven p orbitals, which aren't counted, often outweigh it.", "Vzz at other sites: Ga1 +8.38, Ga2 +8.11, Ga3 +6.55 (with η = 0.94, so of unsure sign), Ga4 +4.88, Ga5 −5.70, Ga6 −6.19, Ga7 +12.9, Ga8 +7.87, Ga9 −2.93 (with η = 0.99, so of unsure sign), Ga10 −2.58 (with η = 0.93, so of unsure sign), Ga11 +11.6.", "At another element's site that isn't called unsure, a coarser mesh of k-points may change the gradient by up to a quarter, or by 0.04 × 10²¹ V/m² where it is small.", "The remaining notes are on the crystal's structure and ground state.", "Learned potentials relaxed some other structures of this formula and put them higher, and DFT didn't calculate them, so one may still be lower."]}, "run_times": {"this_property": ["r²SCAN single point with electric field gradients (48 atoms, 144 k-points, 800 eV cutoff): 6.1 min on 32 vCPUs (AMD EPYC).", "r²SCAN single point with electric field gradients (48 atoms, 72 k-points, 800 eV cutoff): 7.1 min on 16 vCPUs (AMD EPYC).", "r²SCAN single point (48 atoms, 108 k-points): 3.4 min on 16 vCPUs (AMD EPYC).", "Together these used 6.1 vCPU-hours."]}}